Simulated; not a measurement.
{"formula": "Sr2Pt4InGe3", "space_group": "P-4m2", "property": "relaxed structure and formation energy", "method": {"name": "r²SCAN", "program": "our DFT code", "known_error": "On alloys and other crystals with few anions or none in our tests, it missed measured formation enthalpies by 0.05 eV per atom and volumes by 1.5% on average. Its competing phases and elements may have used any of our builds. Put on one zero, their energies agreed within 0.13 meV per atom in nine of ten, but about one magnetic run in fifty ended in another state."}, "notes": ["A learned potential took the relaxation's first steps, and DFT finished it. No distortion of lower symmetry was looked for, except any that an order of spins or orbitals brings, so the crystal may be unstable against one.", "The values with spin–orbit coupling rest on a further run, with no atom moved. All the others leave it out. In our tests on six compounds, our DFT code and VASP differed by 0.01 eV per atom on average in the coupling's effect on the formation energy.", "The hull is built from a list of measured and predicted phases of these elements, in the same method. Most of those were relaxed by a learned potential and then loosely by DFT, which in a few left the potential's cell as it was.", "In our tests the cohesive energies of 22 transition metals missed by 0.4 eV per atom on average, and a compound carries its elements' errors in proportion.", "The states at the Fermi level are averaged over about 0.1 eV.", "A label such as Pt1 counts that element's sites, in the structure's order.", "The formation energy is relative to fcc Sr (ferromagnetic in r²SCAN, unlike the real metal; the moments lower that metal by about 8 meV per Sr atom), fcc Pt, tetragonal In and diamond Ge.", "Our list of phases has no other structure of this formula, so none was compared."], "values": {"formation_energy_eV_per_atom": -0.832, "energy_above_hull_meV_per_atom": 28, "cohesive_energy_eV_per_atom": 4.87, "band_gap_eV": 0.0, "states_at_fermi_level_per_eV_per_atom": 0.51, "unenhanced_sommerfeld_coefficient_mJ_per_K2_per_mol_of_atoms": 1.2, "density_g_per_cm3": 10.45, "volume_Å3_per_atom": 20.46, "magnetic_order": "none", "formation_energy_with_spin_orbit_eV_per_atom": -0.806, "band_gap_with_spin_orbit_eV": 0.0, "states_at_fermi_level_with_spin_orbit_per_eV_per_atom": 0.53, "dimensions_of_bonding": 3, "is_polar": false, "nearest_neighbours_Å": {"Pt–Ge": 2.47, "Pt–In": 2.66, "Sr–Pt": 3.35}, "neighbours": {"Sr": "8 Pt (4 at 3.35 and 4 at 3.37 Å), 6 Ge (4 at 3.39 and 2 at 3.46 Å) and 2 In at 3.46 Å [1 more Ge at 3.79 Å]", "Pt1 and Pt2": "4 Ge at 2.55 Å, 4 Pt at 3.14 Å and 4 Sr at 3.37 Å", "Pt3": "3 Ge (1 at 2.47 and 2 at 2.66 Å), 2 In at 2.66 Å and 4 Sr at 3.35 Å", "In": "4 Pt at 2.66 Å, 4 Ge at 3.14 Å and 4 Sr at 3.46 Å [distorted cuboctahedron]", "Ge1": "4 Pt at 2.66 Å, 4 In at 3.14 Å and 4 Sr at 3.46 Å [distorted cuboctahedron]", "Ge2": "5 Pt (1 at 2.47 and 4 at 2.55 Å) and 4 Sr at 3.39 Å [1 more Sr at 3.79 Å]"}, "lowest_mixture_of_other_formulas": [{"formula": "SrPt2Ge2", "space_group": "P2_1/c", "share_of_atoms": 0.5, "formation_energy_eV_per_atom": -0.858, "structure_is_by_analogy": true}, {"formula": "SrPt2InGe", "space_group": "P4/nmm", "share_of_atoms": 0.5, "formation_energy_eV_per_atom": -0.861, "structure_is_from": "OQMD"}], "energy_above_that_mixture_meV_per_atom": 28}, "structure": {"cell": {"a": 4.437, "c": 10.396}, "sites": [["Sr", "2g", 0, 0.5, 0.2442], ["Pt", "1a", 0, 0, 0], ["Pt", "1b", 0.5, 0.5, 0], ["Pt", "2g", 0, 0.5, 0.6417], ["In", "1c", 0.5, 0.5, 0.5], ["Ge", "1d", 0, 0, 0.5], ["Ge", "2g", 0, 0.5, 0.8797]], "relaxed_in": "r²SCAN", "before_relaxation": {"source": "a calculated one from the Alexandria database", "space_group": "P-4m2", "cell": {"a": 4.469, "c": 10.518}, "sites": [["Sr", "2g", 0, 0.5, 0.2435], ["Pt", "1a", 0, 0, 0], ["Pt", "1b", 0.5, 0.5, 0], ["Pt", "2g", 0, 0.5, 0.6422], ["In", "1c", 0.5, 0.5, 0.5], ["Ge", "1d", 0, 0, 0.5], ["Ge", "2g", 0, 0.5, 0.8796]]}}, "notes_on_the_results": {"notes": ["No lower state came from starting with parallel spins."]}, "run_times": {"relaxation_and_ground_state": ["The learned potential PET-MAD, first guess at the structure, which DFT may not use (10 atoms): 12 s on 4 vCPUs (AMD EPYC).", "Our DFT code, r²SCAN single point, 5 runs (10 atoms): from 18 s (192 k-points, light settings) to 39 s (432 k-points) on 4 vCPUs, summing to 2.1 min.", "Our DFT code, r²SCAN relaxation (10 atoms, 196 k-points, 5 steps): 13 s on 16 vCPUs (AMD EPYC).", "Our DFT code, r²SCAN single point with band energies (10 atoms, 256 k-points, bands at 121 k-points): 16 s on 16 vCPUs (AMD EPYC).", "Our DFT code, r²SCAN single point with density of states (10 atoms, 147 k-points, 1,176-point k-mesh for the density of states): 18 s on 16 vCPUs (AMD EPYC).", "Our DFT code, r²SCAN+SOC single point with density of states (10 atoms, 147 k-points, 1,176-point k-mesh for the density of states): 52 s on 16 vCPUs (AMD EPYC).", "Together these used 36 vCPU-minutes."]}}